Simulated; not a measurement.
{"material": "amorphous Al₆₂Si₂₈Zr₁₀ oxide", "nominal_atomic_percent": {"Al": 23.05, "O": 62.83, "Si": 10.41, "Zr": 3.72}, "how_its_cells_were_made": "The learned potential PET-MAD-S 1.6 cooled 6 melts of about 100 atoms (starting temperature 3400 to 4200 K) at 75 to 93 K/ps, with its pressure corrected to DFT's, to 45% of their starting temperature, and then to 300 K in a few ps. VASP, in r²SCAN+rVV10 without spin, then relaxed each glass's atoms and volume at 0 K. Springs kept the hot anions from pairing. So fast a quench leaves more disorder than a real glass has, and the composition may really crystallise or unmix.", "cell": "Number 6 of 6. One cell's values scatter about the glass's.", "atoms_in_the_cell": {"Al": 24, "O": 64, "Si": 11, "Zr": 3}, "structure": {"method": "A learned potential's quench, last relaxed in r²SCAN+rVV10 by our DFT code.", "cubic_cell_side_angstrom": 10.792, "positions_angstrom": {"Al": [[1.1, 5.48, 5.16], [8.1, 7.81, 0.8], [4.12, 9.72, 2.76], [7.91, 2.5, 5.0], [4.51, 5.75, 7.12], [5.17, 1.57, 4.2], [5.66, 1.77, 9.68], [3.96, 6.89, 4.49], [9.6, 2.49, 7.4], [9.44, 5.65, 7.05], [8.26, 8.28, 6.42], [8.27, 1.03, 2.88], [3.74, 4.18, 4.18], [7.15, 4.91, 3.07], [5.88, 5.33, 0.62], [2.49, 0.0, 4.78], [1.06, 7.51, 10.67], [7.36, 4.84, 8.47], [1.62, 6.59, 8.05], [1.24, 8.42, 4.11], [4.06, 7.24, 10.03], [2.82, 9.82, 7.94], [6.72, 5.61, 5.51], [6.34, 7.83, 2.76]], "O": [[6.2, 5.12, 7.16], [7.55, 1.0, 1.24], [5.61, 0.05, 10.46], [9.1, 2.54, 3.55], [2.75, 2.51, 7.28], [4.73, 7.46, 6.21], [3.52, 5.62, 3.08], [1.01, 9.69, 5.4], [4.15, 5.92, 0.46], [0.94, 10.56, 7.87], [2.47, 4.1, 1.36], [6.57, 6.94, 1.13], [9.29, 10.49, 3.12], [4.67, 8.09, 3.38], [3.33, 0.06, 6.53], [8.26, 6.48, 6.05], [2.43, 7.35, 9.55], [1.59, 1.84, 0.07], [9.97, 1.69, 9.0], [4.43, 9.26, 8.25], [3.66, 0.06, 1.34], [7.76, 9.36, 0.08], [8.73, 4.89, 2.4], [5.07, 6.88, 8.61], [10.41, 8.11, 3.7], [8.09, 9.02, 4.89], [4.28, 8.66, 0.22], [6.55, 4.84, 9.95], [6.9, 1.42, 3.96], [1.74, 8.34, 7.41], [8.73, 4.07, 7.51], [2.87, 5.55, 7.49], [4.63, 5.29, 5.25], [2.09, 6.96, 4.73], [4.24, 2.77, 3.28], [1.73, 1.52, 5.07], [0.55, 9.19, 10.54], [1.62, 1.53, 2.53], [10.2, 0.95, 0.74], [1.76, 6.75, 1.32], [7.31, 2.24, 9.53], [6.02, 4.31, 1.97], [2.42, 9.49, 3.42], [9.5, 6.94, 0.3], [2.24, 4.07, 5.16], [0.37, 6.26, 9.41], [10.55, 3.27, 1.64], [8.67, 6.22, 8.64], [4.22, 0.15, 4.04], [0.32, 5.99, 6.69], [2.84, 10.57, 9.63], [6.61, 6.42, 3.88], [4.62, 2.5, 0.03], [10.75, 4.71, 4.06], [6.0, 9.71, 2.1], [8.57, 1.68, 6.3], [4.94, 1.35, 8.22], [0.26, 3.12, 6.68], [8.13, 8.2, 2.52], [7.25, 4.11, 4.71], [9.84, 8.7, 7.08], [9.41, 4.32, 10.23], [6.89, 8.54, 7.43], [4.86, 2.22, 5.77]], "Si": [[4.04, 10.2, 10.69], [5.37, 8.17, 7.58], [9.06, 8.98, 3.62], [0.49, 9.31, 6.9], [4.02, 1.54, 6.96], [2.9, 5.63, 1.55], [6.78, 10.38, 0.81], [0.6, 1.88, 1.4], [9.86, 3.94, 2.98], [1.68, 2.74, 6.07], [9.65, 5.87, 9.91]], "Zr": [[8.91, 2.41, 10.56], [3.33, 2.3, 1.43], [0.67, 0.23, 9.88]]}}, "density": {"method": "The volume that VASP's r²SCAN+rVV10 gave after the learned potential's quench.", "known_error": "It was 4% from the measured density (root mean square) in 45 oxide glasses and dense films.", "g_per_cm3": 2.98}, "thermal_conductivity": {"method": "Calculated by the harmonic theory of Allen and Feldman, in r²SCAN+rVV10 without spin, by our plane-wave PAW DFT code. That relaxed the cell's atoms again at its volume, to 0.003 eV/Å, and found its force constants by perturbation theory, at 500 eV and Γ. They were interpolated to 4×4×4 wavevectors, with the long-ranged forces of the Born charges. A mode's diffusivity sums its couplings to the others by the heat flux, and we gave that sum's delta function a Gaussian's standard deviation of 1.4 meV, which is four spacings of the lower half of the modes. The modes have Bose–Einstein statistics, and the structure is frozen at every temperature. Anharmonicity, the long free paths of sound waves, any electrons' heat and a film's interfaces are left out.", "known_error": "It usually reads low, and it failed its check on films. For about 55 bulk oxide glasses at room temperature, it gave a median 0.8 of the measured value, and 0.65 to 1.1 for eight in ten. About a quarter of those were measured as diffusivities, which we multiplied by our own heat capacities. For 19 oxide and nitride films the median was 0.8 too, but that range was 0.5 to 1.6, and it predicted the changes between one laboratory's films no better than assuming none. In–Zn and In–Ga–Zn oxides read 0.45 to 0.75, and no oxide of Hf or Zr could be checked. Other temperatures are nearly unchecked, and the cold values can be much lower still, as Si₃N₄'s was at 100 K.", "at_300_k_w_per_m_k": 1.03, "along_x_y_and_z_at_300_k_w_per_m_k": [1.12, 0.922, 1.05], "by_temperature_w_per_m_k": {"100 K": 0.455, "150 K": 0.672, "200 K": 0.831, "250 K": 0.946, "300 K": 1.03, "400 K": 1.14, "500 K": 1.21, "600 K": 1.25}}, "dielectric_response": {"method": "Perturbation theory in r²SCAN+rVV10 by our DFT code, on a shifted 2×2×2 mesh, with the ions' part from the harmonic modes at Γ. One soft mode can dominate that part in a cell.", "known_error": "These weren't themselves checked against measurements. In 356 oxide cells both constants were a median 2% above those of a method in VASP, whose static constant erred by about 25% against measured oxides. That one was 1.6 to 1.8 times too high for five of nine films with much La or Zr, and only 0.4 to 0.6 of the four highest measured constants, those of Nb₂O₅, SrTa₂O₆, LaLuO₃ and a bismuth borate.", "electronic_dielectric_constant": 2.69, "static_dielectric_constant": 7.24, "mean_born_charges_e": {"Al": 2.78, "O": -1.79, "Si": 3.14, "Zr": 4.37}}, "run_times": ["r²SCAN+rVV10 relaxation, perturbation theory with a field and Allen–Feldman sums in our DFT code (102 atoms): 368 s on 16 vCPUs (AMD EPYC)."]}